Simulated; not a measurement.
{"formula": "Ge3SiO8", "space_group": "P3_221", "property": "point defect", "of": {"defect": "N on O's site", "site": ["O", "6c", 0.1943, 0.5485, 0.9233]}, "method": {"name": "r²SCAN supercell at one k-point, searched from several starting structures in PBEsol, corrected for its size, and set against HSE06's band edges", "program": "VASP 6.6.1, with our DFT code for the band edges and the permittivity, and pydefect 0.10.1 for the correction", "known_error": "Twenty-four acceptors' levels were 0.26 eV from measured ones on average, and mostly too deep; formation energies were 0.5 eV off for Schottky and Frenkel pairs, nearly all in halides, and a like calculation of neutral oxygen vacancies was 0.8 eV off."}, "notes": ["Only the nearest neighbours are listed, so longer bonds may be left out. An element's sites are numbered in the order in which the structure lists them.", "The remaining notes are on the crystal's structure and ground state.", "The gap in r²SCAN is typically 20 to 30% too narrow, by our tests."], "caution": "Some of these results are doubtful; see the notes after them.", "structure": {"cell": {"a": 9.944, "c": 5.6}, "sites": [["Ge", "3a", 0.2703, 0, "2/3"], ["Ge", "6c", 0.2274, 0.73, 0.0142], ["Si", "3a", 0.7774, 0, "2/3"], ["O", "6c", 0.0523, 0.7101, 0.109], ["O", "6c", 0.0579, 0.1987, 0.0944], ["O", "6c", 0.1476, 0.4494, 0.4339], ["O", "6c", 0.1943, 0.5485, 0.9233]], "relaxed_in": "r²SCAN", "starting_structure": "an ordered model of a disordered alloy, made by putting other elements into a structure from the Materials Project or the Crystallography Open Database and relaxing it with the learned potential PET-OMat"}, "values": {"stable_charges": null, "transition_levels": null, "formation_energy_with_fermi_level_at_valence_band_top_eV": null, "formation_energy_with_fermi_level_in_mid_gap_eV": null}, "ground_state": {"method": "r²SCAN", "program": "our DFT code", "energy_above_hull_meV_per_atom": 51, "magnetic_order": "none"}, "notes_on_the_results": {"notes": ["Charges from +3 to −1 were calculated, in a supercell of 72 atoms whose images lie 9.9 Å apart. There, at one mean-value k-point, away from Γ, VASP relaxed 88 defect structures with PBEsol, and then, with r²SCAN, the best at each charge that the defect held. A relaxation stops, often at its first step in the second functional, once it is predicted to gain under 4 meV more in the first or 8 meV in the second, and that gain is counted. One that runs out of steps may have up to 50 meV left. The size correction (after Kumagai and Oba) uses a static permittivity of 5.5 to 5.7 by axis. Each of three sites of O had its own search through the charges. The numbers here are for the site O4, on which the defect costs least in PBEsol at a charge of −1. Of the four sites that O has, only three were calculated.", "The band edges are HSE06's, by our DFT code, 5.9 eV apart. Aligned by the mean electrostatic potential, HSE06's valence-band top lies 0.86 eV below r²SCAN's, and its conduction-band bottom 0.37 eV above r²SCAN's, whose gap is 4.63 eV with the supercell's settings. Unless it is said below, a deep level stays put while those edges move, so its depth changes by that edge's shift.", "The defect's levels aren't settled, since at a charge of +1 the whole cell rearranged. Started from the same rearrangement, the perfect supercell gains nothing that matters in PBEsol, so the rearrangement is the defect's own, and reaches too far for this cell.", "The study goes on without counting those runs of the defect, so none of the numbers below is settled. As the Fermi level rises through the gap, the defect's charge goes from +3 to 0, then −1. (+3/0) lies 1.42 eV above the valence-band top and 4.43 eV below the conduction-band bottom. It takes more than one electron at once (negative U), and there the charge +2 lies 0.10 eV higher and +1 lies 0.92 eV higher. (0/−1) lies 3.45 eV above the valence-band top and 2.40 eV below the conduction-band bottom. A missing state could only deepen the acceptor level.", "At a charge of −1, it has 2 Ge at 1.76 Å, where O had 2 Ge at 1.74 Å, and lies 0.3 Å off the site. At a charge of 0, with one unpaired electron and 84% of the atoms' spin on one N, it has 2 Ge at 1.84 Å, where O had 2 Ge at 1.74 Å. At a charge of +3, it has 1 O at 1.21 Å, where O had 2 Ge at 1.74 Å (of which 2 Ge are now 2.02 to 2.05 Å away), and lies 0.3 Å off the site, and one O atom has moved 1.8 Å towards the defect's site.", "Formation energy, not settled: 2.80 eV with the Fermi level in mid-gap (−1.45 eV at the valence-band top and 0.40 eV at the conduction-band bottom), under the conditions of growth that favour the defect most, with chemical potentials, counted from the elements at 0 K, of −1.03 eV for N and −2.73 eV for O, in equilibrium with elemental Ge, N₂ gas at 1000 K and 1 bar and solid GeO₂ from the Materials Project. Where the energy is below zero, the defect would form until it had moved the Fermi level. These energies put the crystal 51 meV per atom above its competing phases of other formulas, so it is taken as level with them, which narrows the chemical potentials' range or fixes them.", "At a charge of −1 the defect can capture a hole from the valence-band top, which frees 3.45 eV. Its luminescence isn't settled, since its levels aren't, so these numbers are only for information. The atoms then move, by 2.6 amu^½ Å in mass-weighted distance, and give 1.13 eV to phonons, so the emission peaks at 2.32 eV. Of that relaxation, 0.34 eV is the correction for the cell's size, mostly for the ions' polarisation beyond it. The motion and its forces are only those within the cell. By the forces that set off that motion, the phonons' mean energy is 70 meV, and so the Huang–Rhys factor is 16. That makes the band 0.66 eV wide at half its height in the cold, and 0.71 eV at 300 K. The two states' parabolas cross 1.2 eV up, which is the classical barrier to capture without light. Any error in HSE06's gap passes into these energies.", "At a charge of +3 and +1 at least one starting structure didn't settle, or rearranged the whole cell, and is left out.", "The levels on the other sites are only for information, and are from r²SCAN's energies, counted from HSE06's valence-band top. On O1 it costs 0.34 eV more in mid-gap, and has (+3/0) at 1.33 eV; (0/−1) at 3.56 eV, though that isn't settled. On O2 it costs 0.36 eV more in mid-gap, and has (+1/0) at 1.51 eV; (0/−1) at 3.59 eV, though that isn't settled. On O1 and O2 the levels aren't settled, since at a charge of +1 the whole cell rearranged. Started from the same rearrangement, the perfect supercell gains nothing that matters in PBEsol, so the rearrangement is the defect's own, and reaches too far for this cell. So a lower state on another site may have been missed.", "These further numbers aren't settled. Another state at a charge of +1 isn't counted, since the whole cell rearranged. If it is counted, then by r²SCAN's own states, at +3, +2, +1, 0 and −1, the uncounted state at a charge of +1 misses being stable by 0.05 eV."]}, "run_times": {"this_property": ["Our DFT code, r²SCAN single point (36 atoms, 36 k-points): 34 s on 4 vCPUs (Intel Xeon 6975P-C).", "Our DFT code, HSE06 single point with band energies (36 atoms, 16 k-points, bands at 2 k-points): 92 s on 16 vCPUs (AMD EPYC).", "Our DFT code, r²SCAN single point with band energies (36 atoms, 36 k-points, bands at 4 k-points): 26 s on 4 vCPUs (AMD EPYC).", "Our DFT code, r²SCAN DFPT Γ-point phonons, permittivity and Born charges with their ground state (36 atoms, 36 k-points, further k-points of its own for the field's response): 3.3 min on 16 vCPUs (AMD EPYC).", "pydefect, finite-size charge corrections, 90 runs: 2 to 5 s each on 4 vCPUs (Intel Xeon), summing to 3.8 min.", "Its runs, timed or not, include those on the perfect crystal, and any on an element, but not those behind its hull of competing phases."]}}